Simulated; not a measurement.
{"formula": "Zr6PdZn", "space_group": "Pm-3", "property": "orbital make-up of the electronic states", "method": {"name": "r²SCAN, with Löwdin's projections of the states", "program": "our DFT code", "known_error": "In our tests on 61 crystals, our DFT code and VASP agreed within 0.05 eV on a centre and 1 point on a share nine times in ten, but another choice of orbitals often changes a share by 10 to 60% of itself, and typically moves a centre by 0.1 eV, or by 0.3 for an early metal's d and 0.7 for a metal's p."}, "notes": ["Our DFT code projects the states on free atoms' orbitals, made orthogonal by Löwdin's method, and our own script averages over energy, so counts and shares are approximate.", "A shell's centre is the mean energy of the middle 80% of its filled states, over all its element's atoms, and its marks are the means around their 10% and 90% points. Its count includes its share of the bonds, so a formally empty shell has one too.", "In our tests against measurement (in arXiv:1505.05245 and arXiv:2007.11150), r²SCAN put the d states of Zn and Cd 1.6 to 3.2 eV too high.", "Energies are from the Fermi level, and states are counted down to −12 eV, or −17 for Zr 4d and Zn 3d. A shell may have gaps between its marks, so its centre is a mean and needn't be a level. Weight in a distant band can pull a mark far out, and the centre too.", "Densities of states are of both spins, and are converged to about 5%, except beside narrow peaks and in dips. Those at the Fermi level are averaged over about 0.1 eV, so beside a steep edge they take in its tail.", "The rest of the states lies in shells that aren't named, such as most elements' outer s, or in no orbital, as between the atoms. Most metals' empty p shells aren't projected on, so their neighbours' counts and shares take in part of that weight."], "caution": "The crystal's structure or ground state is in some doubt; see the notes after the results.", "values": {"filled_shells": {"Zr 4d": {"electrons_per_atom": 3.2, "centre_eV": -1.28, "lower_mark_eV": -3.4, "upper_mark_eV": -0.2}, "Pd 4d": {"electrons_per_atom": 9.1, "centre_eV": -3.38, "lower_mark_eV": -3.7, "upper_mark_eV": -2.1}, "Zn 3d": {"electrons_per_atom": 9.9, "centre_eV": -6.84, "lower_mark_eV": -6.9, "upper_mark_eV": -6.8}}, "states_at_the_fermi_level_per_eV_per_atom": 1.27, "mean_states_per_eV_per_atom_in_ranges_from_the_fermi_level": {"−1.5 to 0 eV": 1.29, "−0.3 to 0 eV": 1.33, "0 to 0.3 eV": 0.97, "0 to 1.5 eV": 1.02}, "shares_at_the_fermi_level_percent": {"Zr 4d": 85, "Pd 4d": 2, "the rest": 12}, "states_at_the_fermi_level_per_eV_per_atom_of_its_element": {"Zr 4d": 1.45, "Pd 4d": 0.24, "Zn 3d": 0.028}}, "structure": {"cell": {"a": 5.48}, "sites": [["Zr", "6f", 0.2487, 0, 0.5], ["Pd", "1a", 0, 0, 0], ["Zn", "1b", 0.5, 0.5, 0.5]], "relaxed_in": "r²SCAN", "starting_structure": "a calculated one from the Alexandria database"}, "ground_state": {"method": "r²SCAN", "program": "our DFT code", "energy_above_hull_meV_per_atom": 66, "magnetic_order": "ferromagnetic", "kind_of_order_is_decided_in_this_method": false}, "notes_on_the_results": {"notes": ["Within 1.5 eV of the Fermi level the density of states, per eV and atom and averaged over about 0.1 eV, is highest (1.76) at +1.10 eV. Within 1.5 eV of the Fermi level it is lowest (0.39) at +0.50 eV.", "The remaining notes are on the crystal's structure and ground state.", "Another structure of this formula, one from Alexandria in space group I4/mmm, lies 35 meV per atom below the crystal.", "The magnetic order is undecided, since the lowest states are too close to rank with confidence. DFT often gives a metal weak moments that the real one lacks, so this one's may not be real."]}, "run_times": {"this_property": ["Our DFT code, r²SCAN single point with density of states, 2 runs (8 atoms, 12×12×12 k-mesh for the density of states, spin-polarised): 22 s (7×7×7 k-mesh) and 39 s (10×10×10 k-mesh) on 16 vCPUs (AMD EPYC)."]}}